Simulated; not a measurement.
{"property": "adsorption energy", "adsorbate": "HCOOH", "adsorbate_name": "formic acid", "adsorbate_formula": "CH2O2", "surface": "bare RuAl(110)", "series": ["Adsorption of the carboxylic acids, RCOOH, on bare RuAl(110), changing the group R", "Adsorption of HCOOH on bare silicides and aluminides, changing the compound"], "definition": "The energy of the slab with one adsorbate, less those of the relaxed clean slab and the free adsorbate, so that a negative one means binding. It has no zero-point, thermal or spin–orbit term.", "method": "Plane-wave PAW DFT, with a dipole correction and Gaussian smearing of 0.2 eV, extrapolated to none. r²SCAN+rVV10 relaxed the slabs at a cutoff of 570 eV with a shifted 2×2 mesh, and their energies are single points with a Γ-centred 3×3 mesh. rev-vdW-DF2 and vdW-DF2 each relaxed the lowest structure and its references again, with no search of its own (so a looser form may be lower in it) and with the slab scaled to its own lattice, at 510 eV (570 for vdW-DF2). The free adsorbate is in a box, at Γ with 0.01 eV of smearing. The DFT code's cutoffs are the middle of a smooth edge, and its single points have its search for lower electronic states. The slab's runs have no spin, though r²SCAN+rVV10 would lower the clean one's free energy at this smearing by 0.04 eV by making it magnetic, which is probably an artefact.", "slab": "The slab was cut from the bulk crystal, with 4 atomic layers. The lowest 2 are held at the bulk's places. Its cell has 32 Ru and 32 Al, and one adsorbate on one side, which is 1.00 per nm².", "search": "The learned potential PET-MAD with D3 and another learned potential proposed poses from 208 starts and 48 further moves. DFT took a few steps in 12 trials, and went on to relax 5. The search was for the whole molecule, and didn't look for its reactions, whose products may lie much lower. Starts were put in contact, so a barrier may lie between the gas and a structure here.", "known_errors": "Against 16 measured energies of NH₃ and small organic molecules on Cu, Ag, Au and Pt, r²SCAN+rVV10 failed our check. It missed them by 0.22 eV on average (31% of their mean), always binding too strongly, and changes between like cases by 0.22 eV (42%). The other methods' errors in the energies were 11% in rev-vdW-DF2, 34% in vdW-DF2 and 55% in RPBE (4 cases). Against the RPA on its own structures, on Cu, Ru, Mo and TiN, r²SCAN+rVV10 bound molecules more strongly by 0.42 eV on average (44%, in 38 cases), and atoms and radicals by 0.45 eV (12%, in 17). rev-vdW-DF2 did so by 21% and 13%. In 70 random cases, two searches that were at least as thorough as this one differed by over 0.05 eV in five (by up to 1.2 eV, or about 50%), and in a sixth only one of them found a minimum with the molecule whole. So a lower structure is missed in a few per cent or more. In 25 cases, 1.3 to 2 times the area moved the energy by 0.02 eV on average (1%), and 0.19 at most. On ten metallic faces two more held layers moved CO's and O's energies by 0.06 eV on average (2%), and by 0.13 at most.", "adsorption_energy_eV": {"r²SCAN+rVV10": -1.05, "rev-vdW-DF2": -0.87, "vdW-DF2": -0.32}, "agreement": "The 3 functionals agree on the sign. They span 0.73 eV, or 70% of r²SCAN+rVV10's value.", "lower_product_from_another_start": {"about": "So in r²SCAN+rVV10 the whole adsorbate is at best metastable. The barrier to this wasn't calculated and may be high, and other products may lie lower.", "binding": "It is split into CHO2 (bonded to the surface's Al and Ru) and H (bonded to the surface's Ru). Within the adsorbate 1 C–H bond opened.", "energy_from_the_same_zero_eV": {"r²SCAN+rVV10": -2.01, "rev-vdW-DF2": -1.7, "vdW-DF2": -0.88}}, "log10_of_the_desorption_rate_per_s": {"about": "Only an estimate, which takes the binding energy for the barrier. Its prefactor of 1e16 per second is assumed, and could be off by two or three powers of ten. Each 0.1 eV of error in the energy is about another, and r²SCAN+rVV10 mostly binds too strongly, so the true rate is probably higher, and may lie outside the range. A reaction may come first.", "150 °C": {"r²SCAN+rVV10": 3, "range_over_the_functionals": [3, 12]}, "300 °C": {"r²SCAN+rVV10": 7, "range_over_the_functionals": [7, 13]}}, "in_r²SCAN+rVV10": {"geometry": {"about": "A bond here is a distance within 0.4 Å of the sum of two covalent radii, or 0.3 Å with H.", "binding": "Its C is bonded to 1 Ru of the surface; 1 of its O is bonded to 1 Al and 1 Ru of the surface; 1 of its O is bonded to 1 Ru of the surface.", "bonds_to_the_surface": {"adsorbate C (which had bonds to 1 H and 2 O) to surface Ru": {"ang": [2.05], "bond_index_ICOBI": [0.66]}, "adsorbate O (which had bonds to 1 C) to surface Al": {"ang": [1.93], "bond_index_ICOBI": [0.43]}, "adsorbate O (which had bonds to 1 C) to surface Ru": {"ang": [2.23], "bond_index_ICOBI": [0.23]}, "adsorbate O (which had bonds to 1 C and 1 H) to surface Ru": {"ang": [2.23], "bond_index_ICOBI": [0.21]}}, "height_of_its_lowest_O_over_the_outermost_Al_and_Ru_ang": 1.62, "its_most_changed_bonds_free_and_adsorbed_ang": {"C–O": [[1.197, 1.354], [1.343, 1.433]], "C–H": [[1.098, 1.091]], "O–H": [[0.97, 0.969]]}, "largest_move_in_the_slab_but_for_H_ang": {"Ru": 0.15}, "shortest_distance_to_its_periodic_images_ang": 8.12}, "parts_of_the_energy_eV": {"straining_the_slab": 0.2, "straining_the_adsorbate": 2.38, "joining_the_two_in_those_shapes": -3.63}, "rVV10's_term_within_the_whole_eV": -0.29, "bader_charges_e": {"net_on_the_adsorbate's_atoms": -0.82, "at_its_closest_bonds_before_and_after": {"adsorbate C (which had bonds to 1 H and 2 O)": [1.7, 0.94], "surface Al": [1.72, 2.02], "adsorbate O (which had bonds to 1 C)": [-1.21, -1.3], "adsorbate O (which had bonds to 1 C and 1 H)": [-1.15, -1.13]}}, "dipole_of_the_free_adsorbate_debye": 1.55, "work_function_clean_and_covered_eV": [4.82, 4.22], "d_band_centre_of_the_clean_site_from_the_fermi_level_eV": {"Ru": -0.92}, "vibrations": {"about": "Harmonic and unscaled. The slab is fixed but for atoms bonded to the adsorbate (unless 6.5 or more times as heavy as their partner), so some modes are partly the slab's. The zero-point change is with all of it fixed. The adsorbed list has only modes with over 12% of their kinetic energy on the adsorbate. Modes against the surface are rough, and those under 100 cm⁻¹ aren't listed.", "free_per_cm": [3706, 3030, 1809, 1400, 1300, 1117, 1044, 693, 631], "adsorbed_per_cm": [3686, 3072, 1308, 1221, 1128, 996, 851, 575, 514, 463, 424, 320, 304, 256, 228, 207, 147, 132, 116], "change_of_zero_point_energy_on_adsorption_eV": 0.02}, "other_relaxed_structures": [{"binding": "1 of its O is bonded to 1 Ru of the surface.", "closest_bonds": ["adsorbate O (which had bonds to 1 C) to surface Ru, 2.20 Å"], "energy_from_the_same_zero_eV": -0.97}, {"binding": "Its C is bonded to 1 Ru of the surface; 1 of its O is bonded to 1 Al and 2 Ru of the surface.", "closest_bonds": ["adsorbate C (which had bonds to 1 H and 2 O) to surface Ru, 2.10 Å", "adsorbate O (which had bonds to 1 C) to surface Al, 1.86 Å"], "energy_from_the_same_zero_eV": -0.91}, {"binding": "Its C is bonded to 1 Ru of the surface; 1 of its O is bonded to 2 Al and 1 Ru of the surface.", "closest_bonds": ["adsorbate C (which had bonds to 1 H and 2 O) to surface Ru, 2.09 Å", "adsorbate O (which had bonds to 1 C) to surface Ru, 2.19 Å"], "energy_from_the_same_zero_eV": -0.88}], "structure": {"about": "In Å, from the slab's nearest atom, with z along the outward normal.", "cell_ang": [[11.907, 0.0, 0.0], [-5.954, 8.42, 0.0], [0.0, 0.0, 23.0]], "adsorbate": ["O -0.77 2.29 2.08", "C 0.63 2.01 1.91", "O 0.89 0.73 1.55", "H -1.16 1.61 2.66", "H 1.19 2.36 2.78"], "nearest_atoms_of_the_slab": ["Al 0.00 0.00 0.00", "Ru 1.42 2.28 0.04", "Ru -1.48 2.23 -0.04", "Al 3.02 0.09 -0.11", "Al 0.01 4.38 -0.12", "Ru 1.52 -2.08 -0.10", "Al -2.96 0.13 -0.07", "Al -2.95 4.27 -0.08", "Ru 1.49 0.12 -2.10", "Al 2.97 4.29 -0.07"]}}, "as_the_other_functionals_relaxed_it": {"rev-vdW-DF2": {"lattice_longer_by_percent": 0.5, "bond_from_its_C_to_Ru_ang": 2.06}, "vdW-DF2": {"lattice_longer_by_percent": 2.7, "bond_from_its_C_to_Ru_ang": 2.12}}, "orbital_levels_from_the_vacuum_eV": {"about": "An empty level within 1.2 eV of the vacuum is left out.", "r²SCAN+rVV10": {"free_adsorbate": {"highest_filled": -7.23}}}, "runs_below": "They are those on the slab with its adsorbate, and any that ran out of memory. The references' had like inputs, and are left out with their warnings. The first steps were stopped after six on purpose, which the DFT code can call a failure.", "run_times": ["relaxations with a learned potential, and not DFT (69 atoms): 22 s on one shared H100.", "search for poses with the learned potential PET-MAD-S 1.6.0 and D3 (69 atoms): 794 s on 16 vCPUs (AMD EPYC).", "r²SCAN+rVV10 first steps from several poses in the DFT code, 4 runs (69 atoms): 163 to 382 s each on 8 vCPUs (AMD EPYC).", "r²SCAN+rVV10 relaxation, 2 runs (69 atoms): 35 to 112 s each on 8 vCPUs (AMD EPYC).", "r²SCAN+rVV10 forces at displaced structures, for vibrations, in the DFT code (69 atoms): 1,758 s on 8 vCPUs (AMD EPYC).", "r²SCAN+rVV10 single point, 5 runs (69 atoms): 249 to 419 s each on 8 vCPUs (AMD EPYC).", "rev-vdW-DF2 relaxation, 2 runs (69 atoms): 108 to 119 s each on 8 vCPUs (AMD EPYC).", "rev-vdW-DF2 single point, 2 runs (69 atoms): 62 to 66 s each on 8 vCPUs (AMD EPYC).", "vdW-DF2 relaxation, 2 runs (69 atoms): 146 to 151 s each on 8 vCPUs (AMD EPYC).", "vdW-DF2 single point, 2 runs (69 atoms): 77 to 81 s each on 8 vCPUs (AMD EPYC)."]}